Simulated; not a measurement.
{"formula": "Fe7Al", "space_group": "I4/mmm", "property": "dilute substitutional solute", "of": {"solute": "Zr"}, "method": {"name": "r²SCAN supercell, relaxed in a fixed cell and corrected for its strain", "program": "dft", "known_error": "In pure non-magnetic metals, plain r²SCAN missed 22 measured heats of solution by 0.13 eV on average and up to 0.5, 32 changes of volume by 0.6 Å³ and up to 3.8, with transition metals' the worst, and 18 bindings with a vacancy by 0.07 eV and up to 0.2, and all three heats at saturation were 0.3 to 0.7 eV too high; no compound was checked; no magnet was checked in this functional."}, "notes": ["One atom of Zr took the place of one of Al or Fe in a ferromagnetic supercell of 72 atoms that repeats every 10.4 Å, and the atoms were relaxed in the fixed cell. Each of four unlike sites was calculated.", "An element's sites are numbered in the order in which the structure lists them.", "The remaining notes are on the crystal's structure and ground state.", "r²SCAN puts the magnetic metals Cr, Fe and Co too low in energy beside many of their compounds, so one that has been made can seem unstable, most of all where that element is among its competing phases.", "r²SCAN can give a metal moments that are too large, or that the real one lacks, and can choose the wrong order."], "structure": {"cell": {"a": 4.067, "c": 11.473}, "sites": [["Fe", "2a", 0, 0, 0], ["Fe", "4e", 0, 0, 0.2523], ["Fe", "8g", 0, 0.5, 0.1286], ["Al", "2b", 0, 0, 0.5]], "relaxed_in": "r²SCAN", "starting_structure": "a calculated one from the Alexandria database"}, "values": {"replaces": "Al", "heat_of_solution_from_its_element_eV": 0.65, "chemical_potential_of_the_replaced_atom_for_that_heat_from_its_element_eV": -0.83, "heat_of_solution_at_saturation_eV": 1.32, "change_of_volume_Å3_per_solute_atom": 8.3, "solute_moment_μB": -0.6}, "ground_state": {"method": "r²SCAN", "program": "dft", "energy_above_hull_meV_per_atom": 5, "magnetic_order": "ferromagnetic"}, "notes_on_the_results": {"notes": ["Its heat of solution on Al is 0.65 eV, counted from ω-Zr (space group P6/mmm, lower in r²SCAN than its usual form). That is for the growth of the host that favours the solute most, with a chemical potential, counted from the element at 0 K, of −0.83 eV for Al, in equilibrium with elemental Fe and solid Fe₅Al (structure by analogy). The heat would be 0.86 eV on Fe1, 0.97 eV on Fe2 and 0.98 eV on Fe3, in the growth that favours each. At saturation the heat on Al is 1.32 eV, with chemical potentials, counted from the elements at 0 K, of −0.68 eV for Zr and −0.83 eV for Al, in equilibrium with solid Fe₅Al (structure by analogy) and solid ZrFe₅ (structure by analogy). That heat depends on how stable solid Fe₅Al and solid ZrFe₅ really are, for which only a predicted structure was used. The higher the heat at saturation, the less dissolves.", "With the Zr on Al, relaxing moves the nearest atoms: 14 Fe by 0.06 Å outwards on average. The Zr stays on the site, and as nearest neighbours has 14 Fe at 2.58 to 2.93 Å. By the cell's stress and the host's bulk modulus, each atom of Zr would swell the crystal by 8.3 Å³, or 70% of a mean atom's volume. For the fixed cell's strain, 0.03 eV has been taken off its energy there. For a large misfit, larger cells changed the heats by up to 0.2 eV in our three tests, and may change them by more. The Zr has a moment of 0.56 μB, against the host's. It changes the crystal's net moment by −2.17 μB.", "On Fe1 the Zr would change the volume by +12.6 Å³, has a moment of 0.55 μB against the host's, and has 10 Fe at 2.62 to 2.92 Å and 4 Al at 2.91 Å. On Fe2 it would change the volume by +10.9 Å³, has a moment of 0.56 μB against the host's, and has 13 Fe at 2.56 to 2.90 Å and 1 Al at 2.94 Å. On Fe3 it would change the volume by +11.5 Å³, has a moment of 0.44 μB against the host's, and has 12 Fe at 2.56 to 2.95 Å and 2 Al at 2.72 Å.", "No site between the atoms was calculated. Each cell was relaxed again after the Zr had been pushed 0.3 Å off its place, so that no symmetry could hold it. That gained no more than 0.02 eV. A lower form may still have been missed. Zero-point motion and the entropy of vibrations are left out."]}, "run_times": {"this_property": ["Choice of a supercell: 2 s on 16 vCPUs (AMD EPYC).", "r²SCAN single point (8 atoms, 1,728 k-points, spin-polarised): 38 s on 4 vCPUs (Intel Xeon 6975P-C).", "r²SCAN single point, 14 runs (spin-polarised): from 15 s (8 atoms, 1,728 k-points) to 5.5 min (72 atoms, 192 k-points) on 16 vCPUs, summing to 28 min.", "r²SCAN relaxation in a fixed cell, 12 runs (72 atoms, 3×3×3 k-mesh, spin-polarised): from 35 s (4 steps) to 8.6 min (5 steps) on 16 vCPUs, summing to 40 min.", "Together these used 18 vCPU-hours.", "Its runs, timed or not, include those on the perfect crystal, but not any shared ones behind its elements' energies and its competing phases."]}}